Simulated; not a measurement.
{"formula": "Y3MnIn3Ge2", "space_group": "P-62m", "property": "Bader charges", "method": {"name": "r²SCAN, with Bader's analysis of the density", "program": "our DFT code", "known_error": "In our tests on over 100 crystals, our DFT code's and VASP's mean charges of an element differed by 0.01 e in the median, and by about 0.3 e at most, in perchlorates, where our DFT code's match a calculation with all the electrons."}, "notes": ["A Bader charge is not an oxidation state: in a salt it's usually smaller, and in an alloy it also counts how the atoms share the space.", "Our own script averages the atoms' charges, and gives any maximum of the density on a bond between two like atoms of a non-metal or metalloid to those atoms.", "Electrons between the atoms, as in an electride, count as an atom's unless the density has a maximum there.", "The remaining notes are on the crystal's structure and ground state.", "r²SCAN can give a metal moments that are too large, or that the real one lacks, and can choose the wrong order."], "values": {"mean_charges_e": {"Y": 1.57, "Mn": -0.25, "In": -0.44, "Ge": -1.58}, "mean_basin_volumes_Å3": {"Y": 17.0, "Mn": 17.9, "In": 25.1, "Ge": 28.5}}, "structure": {"cell": {"a": 7.402, "c": 4.241}, "sites": [["Y", "3f", 0.4108, 0, 0], ["Mn", "1a", 0, 0, 0], ["In", "3g", 0.7542, 0, 0.5], ["Ge", "2d", "1/3", "2/3", 0.5]], "relaxed_in": "r²SCAN", "starting_structure": "a calculated one from the Alexandria database"}, "ground_state": {"method": "r²SCAN", "program": "our DFT code", "energy_above_hull_meV_per_atom": 47, "magnetic_order": "antiferromagnetic"}, "run_times": {"this_property": ["Our DFT code, r²SCAN single point with Bader charges (18 atoms, 294 k-points, spin-polarised): 33 s on 16 vCPUs (AMD EPYC)."]}}